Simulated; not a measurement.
{"formula": "CaCuVTe3", "space_group": "P2_1/m", "property": "Bader charges", "method": {"name": "r²SCAN+rVV10, with Bader's analysis of the density", "program": "our DFT code", "known_error": "In our tests on over 100 crystals, our DFT code's and VASP's mean charges of an element differed by 0.01 e in the median, and by about 0.3 e at most, in perchlorates, where our DFT code's match a calculation with all the electrons."}, "notes": ["Sites are numbered by element in the order of the structure's list, and are given only where an element's atoms differ by 0.05 e or more.", "A Bader charge is not an oxidation state: in a salt it's usually smaller, and in an alloy it also counts how the atoms share the space.", "Our own script averages the atoms' charges, and gives any maximum of the density on a bond between two like atoms of a non-metal or metalloid to those atoms.", "Electrons between the atoms, as in an electride, count as an atom's unless the density has a maximum there.", "The values leave out spin–orbit coupling.", "The remaining notes are on the crystal's structure and ground state.", "r²SCAN+rVV10 can give a metal moments that are too large, or that the real one lacks, and can choose the wrong order."], "values": {"mean_charges_e": {"Ca": 1.46, "Cu": 0.15, "V": 1.17, "Te": -0.92}, "charges_of_unlike_sites_e": {"Te1": -0.97, "Te2": -1.02, "Te3": -0.77}, "mean_basin_volumes_Å3": {"Ca": 14.7, "Cu": 14.4, "V": 12.3, "Te": 36.4}}, "structure": {"cell": {"a": 8.059, "b": 4.083, "c": 9.47, "beta": 104.55}, "sites": [["Ca", "2e", 0.2051, 0.25, 0.2582], ["Cu", "2e", 0.0762, 0.25, 0.5825], ["V", "2e", 0.6807, 0.25, 0.1701], ["Te", "2e", 0.0967, 0.25, 0.8603], ["Te", "2e", 0.564, 0.25, 0.86], ["Te", "2e", 0.7399, 0.25, 0.4691]], "relaxed_in": "r²SCAN+rVV10", "starting_structure": "a calculated one from the Open Quantum Materials Database"}, "ground_state": {"method": "r²SCAN+rVV10", "program": "our DFT code", "energy_above_hull_meV_per_atom": 82, "magnetic_order": "ferromagnetic"}, "run_times": {"this_property": ["Our DFT code, r²SCAN+rVV10 single point with Bader charges (12 atoms, 320 k-points, spin-polarised): 1.7 min on 16 vCPUs (AMD EPYC)."]}}